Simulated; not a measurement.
{"formula": "C28H40Cl4N2Nb", "space_group": "P1", "property": "effective masses", "method": {"name": "r²SCAN+rVV10 without spin–orbit coupling or phonons, as the bare bands' conductivity masses, averaged over each edge's carriers at 300 K", "program": "The DFT code and BoltzTraP2 26.3.1"}, "notes": ["A carrier's mass is the harmonic mean over directions.", "The distance to the next band is the least at one k-point, among the states within 0.1 eV of the edge.", "A density-of-states mass is that of one band with both spins which would hold as many carriers.", "The moments are held in their order, which a real crystal may have lost at 300 K. Another order, even of nearly the same energy, can halve or double a heavy mass.", "Values are capped at 50 mₑ. A heavier mass is only rough, and the interpolation's noise can make it far too light.", "Coordinates of k are in the reciprocal axes of the conventional cell.", "The remaining notes are on the crystal's structure and ground state.", "r²SCAN+rVV10 can choose the wrong magnetic order, or give one to a crystal that really has none."], "caution": "Some of these results are doubtful; see the notes after them.", "values": {"electron_mass_mₑ": 27, "electron_masses_by_direction_mₑ": {"at 4° from a": 11, "at 6° from the normal to the ac plane": "over 50", "at 5° from the normal to the ab plane": "over 50"}, "electron_density_of_states_mass_mₑ": 6.6, "effective_density_of_conduction_states_at_300_K_per_cm3": 4.2e+20, "conduction_bottom_at": "zone-boundary point k = (0.5, 0.5, 0)", "distance_to_the_next_conduction_band_of_its_spin_eV": 0.54, "distance_to_the_conduction_bottom_of_the_other_spin_eV": 0.37, "hole_mass_mₑ": 20, "hole_masses_by_direction_mₑ": {"at 3° from a": 7.6, "at 3° from the normal to the ac plane": "over 50", "normal to the ab plane": "over 50"}, "hole_density_of_states_mass_mₑ": 6.5, "effective_density_of_valence_states_at_300_K_per_cm3": 4.2e+20, "valence_top_at": "zone-boundary point k = (0, 0, 0.5)", "distance_to_the_next_valence_band_of_its_spin_eV": 0.69, "distance_to_the_valence_top_of_the_other_spin_eV": 0.74}, "structure": {"cell": {"a": 8.777, "b": 8.856, "c": 10.599, "alpha": 83.17, "beta": 71.31, "gamma": 67.44}, "sites": [["N", "1a", -0.0029, 0.0011, 0.0006], ["N", "1a", 0.1949, 0.9383, 0.7593], ["H", "1a", 0.0642, 0.1969, 0.6526], ["H", "1a", 0.0736, 0.1599, 0.155], ["H", "1a", 0.0785, 0.2118, 0.3604], ["H", "1a", 0.1276, 0.4978, 0.2294], ["H", "1a", 0.1144, 0.4383, 0.5427], ["H", "1a", 0.1349, 0.742, 0.0996], ["H", "1a", 0.1577, 0.2653, 0.0135], ["H", "1a", 0.1672, 0.7766, 0.3724], ["H", "1a", 0.2675, 0.8521, 0.2207], ["H", "1a", 0.2794, 0.3207, 0.4069], ["H", "1a", 0.2958, 0.0806, 0.061], ["H", "1a", 0.3112, 0.2994, 0.5651], ["H", "1a", 0.3254, 0.6394, 0.2451], ["H", "1a", 0.3455, 0.2032, 0.7865], ["H", "1a", 0.3692, 0.0618, 0.314], ["H", "1a", 0.3551, 0.4824, 0.6613], ["H", "1a", 0.3873, 0.6715, 0.7995], ["H", "1a", 0.4257, 0.3831, 0.157], ["H", "1a", 0.4669, 0.0273, 0.6829], ["H", "1a", 0.4712, 0.0235, 0.8493], ["H", "1a", 0.493, 0.3802, 0.7608], ["H", "1a", 0.485, 0.4404, 0.9882], ["H", "1a", 0.5165, 0.2331, 0.0301], ["H", "1a", 0.5523, 0.3391, 0.3294], ["H", "1a", 0.5829, 0.4024, 0.5886], ["H", "1a", 0.6033, 0.7925, 0.263], ["H", "1a", 0.6241, 0.5276, 0.191], ["H", "1a", 0.6535, 0.5939, 0.4434], ["H", "1a", 0.6192, 0.1385, 0.5049], ["H", "1a", 0.6619, 0.7154, 0.7486], ["H", "1a", 0.6937, 0.5087, 0.7929], ["H", "1a", 0.683, 0.5655, 0.0185], ["H", "1a", 0.7638, 0.5625, 0.6246], ["H", "1a", 0.794, 0.2718, 0.9685], ["H", "1a", 0.8442, 0.4578, 0.0956], ["H", "1a", 0.8555, 0.8714, 0.4454], ["H", "1a", 0.9056, 0.3286, 0.4926], ["H", "1a", 0.9167, 0.6167, 0.2215], ["H", "1a", 0.9595, 0.1153, 0.4865], ["H", "1a", 0.9715, 0.6152, 0.3688], ["Nb", "1a", 0.9617, 0.879, 0.8492], ["C", "1a", 0.0129, 0.2112, 0.4672], ["C", "1a", 0.0193, 0.6136, 0.26], ["C", "1a", 0.0777, 0.7573, 0.2071], ["C", "1a", 0.1271, 0.0536, 0.9663], ["C", "1a", 0.1381, 0.1853, 0.5473], ["C", "1a", 0.164, 0.1445, 0.0553], ["C", "1a", 0.2157, 0.3183, 0.5138], ["C", "1a", 0.217, 0.7566, 0.2649], ["C", "1a", 0.2379, 0.018, 0.8316], ["C", "1a", 0.2772, 0.0159, 0.5223], ["C", "1a", 0.3052, 0.8995, 0.6231], ["C", "1a", 0.3869, 0.9732, 0.3932], ["C", "1a", 0.3892, 0.0697, 0.7837], ["C", "1a", 0.4425, 0.7478, 0.597], ["C", "1a", 0.4783, 0.4627, 0.6768], ["C", "1a", 0.4849, 0.6252, 0.7046], ["C", "1a", 0.5195, 0.8219, 0.3641], ["C", "1a", 0.5217, 0.3444, 0.0598], ["C", "1a", 0.5469, 0.711, 0.4656], ["C", "1a", 0.6557, 0.2209, 0.3026], ["C", "1a", 0.661, 0.6021, 0.7186], ["C", "1a", 0.6927, 0.1085, 0.4014], ["C", "1a", 0.7029, 0.3155, 0.0663], ["C", "1a", 0.7144, 0.4754, 0.0949], ["C", "1a", 0.7499, 0.1864, 0.1689], ["C", "1a", 0.8258, 0.9585, 0.3677], ["C", "1a", 0.886, 0.0342, 0.1372], ["C", "1a", 0.9262, 0.9185, 0.2359], ["Cl", "1a", 0.0136, 0.7615, 0.6464], ["Cl", "1a", 0.1, 0.6093, 0.9201], ["Cl", "1a", 0.7005, 0.8774, 0.0035], ["Cl", "1a", 0.7912, 0.128, 0.7707]], "relaxed_in": "r²SCAN+rVV10", "starting_structure": "a measured one from the Crystallography Open Database"}, "ground_state": {"method": "r²SCAN+rVV10", "program": "dft", "energy_above_hull_meV_per_atom": 110, "magnetic_order": "ferromagnetic", "kind_of_order_is_decided_in_this_method": false}, "notes_on_the_results": {"notes": ["Electrons, whose edge lies at the zone-boundary point k = (0.5, 0.5, 0): 11.0 mₑ at 4° from a, 88 at 6° from the normal to the ac plane and 120 at 5° from the normal to the ab plane, with a harmonic mean of 27.1. Their density-of-states mass, that of one band with both spins which would hold as many carriers as all their valleys do, is 6.56 mₑ. At the edge's own wavevector, the next band of its spin lies 0.61 eV higher. Among the states within 0.1 eV of the edge, that vertical distance falls to about 0.54 eV. The other spin's edge lies about 0.37 eV higher.", "Holes, whose edge lies at the zone-boundary point k = (0, 0, 0.5): 7.63 mₑ at 3° from a, 76 at 3° from the normal to the ac plane and 200 normal to the ab plane, with a harmonic mean of 20.1. Their density-of-states mass, that of one band with both spins which would hold as many carriers as all their valleys do, is 6.53 mₑ. At the edge's own wavevector, the next band of its spin lies 0.75 eV lower. Among the states within 0.1 eV of the edge, that vertical distance falls to about 0.69 eV. The other spin's edge lies about 0.74 eV lower.", "The gap of these bands, 0.75 eV, is well under HSE06's, 1.46, so their edges may be other states than the real ones, or have other shapes.", "The remaining notes are on the crystal's structure and ground state.", "The magnetic order is undecided, since the lowest states are too close to rank with confidence.", "Where a spin is spread over several atoms, as here, the gap in r²SCAN+rVV10 was typically about half of HSE06's in our tests."], "on_the_method": {"known_error": "We have no test on magnets or on crystals of molecules or on bands as narrow as its electrons' and holes', whose masses depend strongly on the functional, and whose real carriers often hop as small polarons."}}, "run_times": {"this_property": ["r²SCAN+rVV10 single point with band energies, 4 runs (75 atoms, 80 k-points, spin-polarised): from 3.6 min (bands at 42 k-points) to 11 min (bands at 320 k-points) on 16 vCPUs (Intel Xeon), summing to 30 min.", "BoltzTraP2, band interpolation and Boltzmann transport (75 atoms, 3 bands, 190 irreducible k-points): 2 s on 4 vCPUs (AMD EPYC).", "Together these used 7.9 vCPU-hours."]}}